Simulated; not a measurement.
{"subject": "Diffusion of one Cl adatom on bare TiC(100)", "series": ["Adatoms on bare TiC(100), in which the adatom changes", "Cl adatoms on bare faces of compounds and semiconductors, in which the substrate changes"], "substrate": "The cell has Ti₃₆C₃₆ and one adatom, in 9.17 × 9.17 Å at 90°, and is 22.0 Å high. The slab was cut from the bulk crystal, with 4 atomic layers. The lowest 2 are held at the bulk's places. Its lattice constants are r²SCAN+rVV10's. The clean slab was relaxed in each semilocal method, also from one random shake, which found nothing lower by over 0.02 eV.", "method": {"r²SCAN+rVV10": "Plane-wave PAW in the DFT code, with a cutoff of 450 eV (the middle of a smooth one), 4 × 4 k-points shifted off Γ, Gaussian smearing of 0.15 eV extrapolated to zero, and a dipole correction. Sites and saddles were run without spin, unless a test of each found a lower magnetic state. Each site and saddle is converged to 0.03 eV/Å on DFT's own forces, and each saddle's DFT curvature along its path is negative or nearly zero, unless a doubt says otherwise. Forces had an SCF tolerance of 1e-6 eV an atom, which is looser than the default. Each energy had the default, and the program's search for lower electronic states.", "rev-vdW-DF2": "Converged in the same way in the same cell, with a cutoff of 420 eV. Its points began at r²SCAN+rVV10's, and it had no search of its own for other sites or paths.", "RPBE": "Converged in the same way in the same cell, with a cutoff of 420 eV. Its points began at r²SCAN+rVV10's, and it had no search of its own for other sites or paths.", "search": "The learned potential PET-MAD-S v1.6.0 and then PET-OMat-S v1.0.0, corrected to this case's 13 r²SCAN+rVV10 points, proposed the structures. From 6 unlike places it found 3 sites and traced 2 paths between sites. Exchange with the surface's atoms isn't covered. Every energy here is DFT's, but which sites a saddle joins, and the stability of each point in other directions, rest on that corrected potential.", "left_out": "The energies have no zero-point or thermal part, and no spin–orbit coupling. The cell is neutral, and the surface has no defects but those named."}, "known_errors": ["Against 87 measured barriers on flat faces, mostly of metals, r²SCAN+rVV10's median error is 26% (0.08 eV), more often too high than too low, which misses our mark of 20%. Between cases that share an adatom or a substrate and differ by over 0.1 eV, it has the right order in 169 of 186 pairs, with a mean error of 47% of the mean difference. The measurements have errors too, and those of different laboratories sometimes differ severalfold. Only 9 of them aren't on metals (Ge(001), Si(001), TiO2(110), graphene), and there the median error is 31% (0.09 eV), or 26% in PBEsol.", "Against 26 measured adsorption energies of metal atoms, nearly all on metals, r²SCAN+rVV10's median error is 26% (0.53 eV; always guessing the measured median gives 15%), and it binds too strongly in 21. That misses our mark of 10%.", "A harder search from other starts, begun on another potential, was made for 19 random cases of this sort (4 slower ones, on the less symmetric faces above all, had not ended, and may do worse). It changed 1 of 18 barriers by over 0.03 eV (+0.12 eV), and 3 more had a value in only one of the searches. Rearranged structures are only met by chance, and it met one over 0.1 eV below the usual search's lowest in 4 of those cases. In one its lowest site was 0.1 eV (3%) lower.", "Thicker or wider slabs of this sort weren't tried with an adatom."], "meanings": "An adsorption energy is from the clean slab and the free atom, and is negative where the atom binds. A barrier for hopping is the highest saddle on the lowest route that was found from the adatom's lowest site to a copy of it, less that site's energy. A structure counts as rearranged, and not as a site, if an atom of the slab has left its place, or if the adatom lies over 2 Å below where it would touch the slab from above (by covalent radii).", "energies_eV": {"barrier for hopping, in the easiest direction": {"r²SCAN+rVV10": 0.229, "rev-vdW-DF2": 0.184, "RPBE": 0.283}, "adsorption energy": {"r²SCAN+rVV10": -2.716, "rev-vdW-DF2": -2.704, "RPBE": -2.314}}, "agreement_between_methods": ["The barrier for hopping spans 0.099 eV among these 3 methods, or 43% of their mean size.", "The adsorption energy spans 0.402 eV among these 3 methods, or 16% of their mean size.", "They agree on the sign of each energy that more than one of them gives."], "rates_per_second": {"about": "At 25, 100, 250 and 400 °C, for crossing one copy of that saddle from the site that its barrier counts from, by transition-state theory with no tunnelling or recrossing. Every method takes r²SCAN+rVV10's prefactors, which treat the adatom alone, on a held slab, as a quantum harmonic oscillator. The prefactors haven't been checked against measurements, and an error of 0.1 eV in a barrier changes a rate 49-fold at 25 °C and 5.6-fold at 400 °C.", "hopping, in the easiest direction": {"prefactor": "2.1e12, 2.1e12, 2.1e12, 2.1e12 (from vibrations of 2.3, 2.3 and 8.4 THz at the site, and 3.2 and 6.6 THz across the saddle)", "r²SCAN+rVV10": "2.8e8, 1.7e9, 1.3e10, 4.0e10", "rev-vdW-DF2": "1.6e9, 6.8e9, 3.5e10, 8.6e10", "RPBE": "3.5e7, 3.1e8, 3.9e9, 1.6e10", "fastest_over_slowest": "47, 22, 9, 5.5"}}, "routes_in_r²SCAN+rVV10": {"barrier for hopping, in the easiest direction": "Routes of this height span the whole plane. On the corrected potential one of them has 2 moves, of 1.6 and 1.6 Å, and advances by (-3.1, 0.0) Å."}, "sites_and_saddles_in_r²SCAN+rVV10": {"lowest site": {"nearest_neighbours_A": "1 Ti at 2.31", "height_over_the_clean_slab's_outermost_atom_A": 2.47, "most_displaced_atom_of_the_slab": "Ti, by 0.26 Å", "adatom's_Bader_charge_e": -0.64, "adatom's_Hirshfeld_moment_muB": 0.0, "change_in_the_work_function_eV": 1.08, "atoms_around_the_adatom_A": "Cl 0.00 0.00 0.00; Ti 0.00 0.00 -2.31; C 1.55 1.55 -2.48; C -1.55 1.55 -2.48; C 1.55 -1.55 -2.48; C -1.55 -1.55 -2.48; Ti 3.06 0.00 -2.56; Ti 0.00 3.06 -2.56; Ti -3.06 0.00 -2.56; Ti 0.00 -3.06 -2.56"}, "saddle of the hop": {"energy_over_the_lowest_site_eV": 0.229, "nearest_neighbours_A": "1 Ti at 2.50, 2 C at 2.82, 1 Ti at 2.85", "height_over_the_clean_slab's_outermost_atom_A": 2.21, "most_displaced_atom_of_the_slab": "Ti, by 0.15 Å", "adatom's_Bader_charge_e": -0.65, "adatom's_Hirshfeld_moment_muB": 0.0, "change_in_the_work_function_eV": 0.86, "adatom's_rough_share_of_the_motion_along_the_path": 0.95, "atoms_around_the_adatom_A": "Cl 0.00 0.00 0.00; Ti 1.25 0.00 -2.16; C -0.29 1.62 -2.30; C -0.29 -1.62 -2.30; Ti -1.78 0.00 -2.22; C 2.78 1.52 -2.20; C 2.78 -1.52 -2.20; Ti 1.25 3.06 -2.32; Ti 1.25 -3.07 -2.32"}}, "clean_surface": {"work_function_eV": {"r²SCAN+rVV10": 4.51, "rev-vdW-DF2": 4.66, "RPBE": 4.27}, "top_layer's_d_band_centre_from_the_Fermi_level_eV": {"r²SCAN+rVV10": {"Ti": 1.91}}}, "free_atom": {"moment_muB": {"r²SCAN+rVV10": 1.0, "rev-vdW-DF2": 1.0, "RPBE": 1.0}}, "run_times": ["r²SCAN+rVV10 relaxation of a clean slab (72 atoms): 227 s on 16 vCPUs (AMD EPYC).", "search for sites and paths on the learned potential PET-MAD-S v1.6.0 (73 atoms): 76 s on 8 vCPUs (Intel Xeon).", "r²SCAN+rVV10 single points that steer the search in the DFT code, 2 runs (73 atoms): 16 to 18 s each on one H100.", "search for sites and paths on the learned potential PET-OMat-S v1.0.0, corrected to the DFT points so far, 2 runs (73 atoms): 62 to 82 s each on 8 vCPUs (Intel Xeon).", "r²SCAN+rVV10 points that settle a minimum, and its search for lower states, in the DFT code, 2 runs (73 atoms): 33 to 35 s each on one H100.", "r²SCAN+rVV10 points that settle a saddle, and its search for lower states, in the DFT code (73 atoms): 38 s on one H100.", "r²SCAN+rVV10 single point of a clean slab, with the search for lower states, in the DFT code (72 atoms): 916 s on 16 vCPUs (Intel Xeon).", "r²SCAN+rVV10 states of a free atom in the DFT code (1 atoms): 175 s on 8 vCPUs (AMD EPYC).", "r²SCAN+rVV10 single points for the adatom's vibrations in the DFT code, 2 runs (73 atoms): 21 to 28 s each on one H100.", "rev-vdW-DF2 relaxation of a clean slab, 2 runs (72 atoms): 14 to 147 s each on 16 vCPUs (AMD EPYC).", "rev-vdW-DF2 single point of a clean slab, with the search for lower states, in the DFT code (72 atoms): 226 s on 16 vCPUs (Intel Xeon).", "rev-vdW-DF2 states of a free atom in the DFT code (1 atoms): 169 s on 8 vCPUs (AMD EPYC 9755).", "rev-vdW-DF2 points that settle a minimum, and its search for lower states, in the DFT code, 2 runs (73 atoms): 27 to 35 s each on one H100.", "rev-vdW-DF2 points that settle a saddle, and its search for lower states, in the DFT code (73 atoms): 31 s on one H100.", "RPBE relaxation of a clean slab, 2 runs (72 atoms): 15 to 129 s each on 16 vCPUs (AMD EPYC).", "RPBE single point of a clean slab, with the search for lower states, in the DFT code (72 atoms): 181 s on 16 vCPUs (Intel Xeon).", "RPBE states of a free atom in the DFT code (1 atoms): 31 s on 8 vCPUs (AMD EPYC).", "RPBE points that settle a minimum, and its search for lower states, in the DFT code, 2 runs (73 atoms): 30 to 35 s each on one H100.", "RPBE points that settle a saddle, and its search for lower states, in the DFT code (73 atoms): 43 s on one H100."]}